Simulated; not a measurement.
{"formula": "NbO2", "space_group": "I4_1/a", "property": "vacancy", "of": {"defect": "O vacancy", "site": ["O", "16f", 0.1094, 0.3851, 0.4868], "charge": 0}, "method": {"name": "r²SCAN supercell, relaxed in a fixed cell", "program": "dft", "known_error": "In 25 pure metals the vacancy's energy was 0.3 eV from the measured one on average and up to 1.1 eV off, and O's in twelve oxides 0.8 eV and up to 1.9; no alloy or metallic compound was checked, and of magnetic compounds only two oxides, whose O vacancies were 0.3 and 0.9 eV too high."}, "notes": ["It is in a supercell of 96 atoms that repeats every 11.4 Å.", "In the compound the chemical potential of O is at most its element's, and wherever it is lower, the vacancy costs less by as much.", "Only the neutral defect was calculated, though in a crystal with a gap a charged one may cost less.", "An element's sites are numbered in the order in which the structure lists them.", "The remaining notes are on the crystal's structure and ground state.", "A crystal with this formula and space group has been made, but this one began from another, predicted structure, and needn't have the same arrangement of atoms."], "values": {"formation_energy_with_its_atom_put_in_its_element_eV": 6.2, "element_as": "O₂ molecules", "change_of_net_moment_muB": 0.0}, "structure": {"origin_choice": 2, "cell": {"a": 9.688, "c": 5.991}, "sites": [["Nb", "16f", 0.0115, 0.0078, 0.2767], ["O", "16f", 0.1027, 0.4012, 0.0078], ["O", "16f", 0.1094, 0.3851, 0.4868]], "relaxed_in": "r²SCAN", "starting_structure": "a calculated one from the Open Quantum Materials Database"}, "ground_state": {"method": "r²SCAN", "program": "dft", "energy_above_hull_meV_per_atom": 0, "magnetic_order": "none"}, "notes_on_the_results": {"notes": ["Of the sites that DFT relaxed, the cheapest is O2. With no atom moved, it would take 6.47 eV in a run without spin, and perhaps far less with spin.", "Relaxing moves the nearest atoms: 3 Nb by 0.05 Å inwards on average.", "The crystal's gap in r²SCAN is 0.51 eV, and the vacancy leaves 2.0 electrons in it, about 0.2 eV above the valence band.", "A learned potential (PET-OMat) gave DFT its first guesses, and found no other low minimum by pushing the atoms around this vacancy. Also relaxed: O1, 0.06 eV higher (its largest move is Nb's 0.45 Å and its shortest new contact is Nb–Nb at 3.14 Å).", "The remaining notes are on the crystal's structure and ground state.", "At its size, the gap in r²SCAN is typically 20 to 40% too narrow, by our tests, and can be under half the real one."]}, "run_times": {"this_property": ["The learned potential PET-OMat, relaxations of a supercell with a vacancy (95 atoms, 2 defect positions): 61 s on 16 vCPUs (AMD EPYC).", "r²SCAN relaxation in a fixed cell, 4 runs (2×2×2 k-mesh): from 47 s (96 atoms, 6 steps) to 1.7 min (95 atoms, 16 steps) on 16 vCPUs (AMD EPYC), summing to 4.5 min.", "r²SCAN single point, 11 runs: from 23 s (24 atoms, 128 k-points) to 1.8 min (95 atoms, 2×2×2 k-mesh, spin-polarised) on 16 vCPUs (AMD EPYC), summing to 12 min.", "r²SCAN single point (24 atoms, 32 k-points): 9 s on 4 vCPUs (AMD EPYC).", "Together these used 4.6 vCPU-hours.", "Its runs, timed or not, include those on the perfect crystal, but not any shared ones behind its element's energy."]}}